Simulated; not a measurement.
{"formula": "Ca2Mg2As2O", "space_group": "I4/mmm", "property": "spin–orbit splittings at the band edges", "method": {"name": "r²SCAN with spin–orbit coupling", "program": "dft", "known_error": "In our tests on 11 semiconductors with no atom heavier than tellurium, r²SCAN's split-off energies were typically 5% under the measured ones (in Carrier and Wei, arXiv:cond-mat/0403409), while its gaps are usually too narrow, and its spin splittings have had only one test against measurement (Sakano et al., arXiv:1205.3005)."}, "notes": ["The bands, and so the gap, were made self-consistent with spin–orbit coupling, with no atom moved.", "The crystal has an inversion, which with time reversal keeps every level twofold, so no band's spins are split.", "Coordinates of k are in the reciprocal axes of the conventional cell.", "The remaining notes are on the crystal's structure and ground state.", "The gap in r²SCAN is typically 20 to 30% too narrow, by our tests."], "caution": "Some of these results are doubtful; see the notes after them.", "structure": {"cell": {"a": 4.208, "c": 14.993}, "sites": [["Ca", "4e", 0, 0, 0.1655], ["Mg", "4c", 0, 0.5, 0], ["As", "4e", 0, 0, 0.3698], ["O", "2a", 0, 0, 0]], "relaxed_in": "r²SCAN", "starting_structure": "a calculated one, made by putting other elements into a structure from the Materials Project or the Crystallography Open Database and relaxing it with the learned potential PET-OMat"}, "values": {"r²SCAN_gap_without_the_coupling_eV": 1.42, "r²SCAN_gap_with_the_coupling_eV": 1.34, "valence_top_at": "Γ", "conduction_bottom_at": "zone-boundary point k = (0, 0, 1)", "valence_spin_splitting_meV": 0, "valence_spin_splitting_coefficient_α_eV_Å": 0, "conduction_spin_splitting_meV": 0, "conduction_spin_splitting_coefficient_α_eV_Å": 0}, "ground_state": {"method": "r²SCAN", "program": "dft", "energy_above_hull_meV_per_atom": 12, "magnetic_order": "none"}, "notes_on_the_results": {"notes": ["Without the coupling, the valence edge at Γ has three levels within 61 meV. With it, the second pair of levels there lies 40 meV lower than the first, and the third 129 meV lower. The closest fit to one threefold level has a split-off energy of 96 meV. That doesn't count as a value, since without the coupling another level lies only 75 meV beyond them, and may be among those pairs.", "Without the coupling, the conduction edge isn't a threefold level that lies clear of the other bands, so it gets no split-off energy."]}, "run_times": {"this_property": ["r²SCAN+SOC single point with band energies (7 atoms, 64 k-points, with a search for the band edges over many further k-points): 8 s on 16 vCPUs (AMD EPYC)."]}}